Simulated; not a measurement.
{"formula": "Sc6Mg23", "space_group": "Fm-3m", "property": "relaxed structure and formation energy", "method": {"name": "r²SCAN", "program": "dft", "known_error": "On alloys and other crystals with few anions or none in our tests, it missed measured formation enthalpies by 0.05 eV per atom and volumes by 1.5% on average. Its competing phases and elements may have used any of our builds. Put on one zero, their energies agreed within 0.13 meV per atom in nine of ten, but about one magnetic run in fifty ended in another state."}, "notes": ["A learned potential took the relaxation's first steps, and DFT finished it. No distortion of lower symmetry was looked for, except any that an order of spins or orbitals brings, so the crystal may be unstable against one.", "The hull is built from a list of measured and predicted phases of these elements, in the same method. Most of those were relaxed by a learned potential and then loosely by DFT, which in a few left the potential's cell as it was.", "In our tests the cohesive energies of 22 transition metals missed by 0.4 eV per atom on average, and a compound carries its elements' errors in proportion.", "The states at the Fermi level are averaged over about 0.1 eV.", "A label such as Mg1 counts that element's sites, in the structure's order.", "The formation energy is relative to hcp Sc (ferromagnetic in r²SCAN, unlike the real metal; the moments lower that metal by about 40 meV per Sc atom) and hcp Mg.", "Our list of phases has no other structure of this formula, so none was compared."], "values": {"formation_energy_eV_per_atom": 0.042, "energy_above_hull_meV_per_atom": 69, "cohesive_energy_eV_per_atom": 2.15, "band_gap_eV": 0.0, "states_at_fermi_level_per_eV_per_atom": 0.72, "unenhanced_sommerfeld_coefficient_mJ_per_K2_per_mol_of_atoms": 1.69, "density_g_per_cm3": 2.04, "volume_Å3_per_atom": 23.24, "magnetic_order": "none", "dimensions_of_bonding": 3, "is_polar": false, "nearest_neighbours_Å": {"Mg–Mg": 2.84, "Sc–Mg": 3.26}, "neighbours": {"Sc": "12 Mg (4 at 3.26, 4 at 3.60 and 4 at 3.62 Å) and 4 Sc at 3.59 Å", "Mg1": "8 Mg at 2.88 Å [cube]", "Mg2": "8 Mg (4 at 2.84 and 4 at 3.06 Å) and 4 Sc at 3.60 Å [icosahedron]", "Mg3": "10 Mg at 2.88 to 3.33 Å and 3 Sc at 3.62 Å", "Mg4": "9 Mg (3 at 2.84, 3 at 3.13 and 3 at 3.34 Å) and 3 Sc at 3.26 Å [icosahedron]"}, "lowest_mixture_of_other_formulas": [{"formula": "ScMg3", "space_group": "P6_3/mmc", "share_of_atoms": 0.655, "formation_energy_eV_per_atom": -0.033, "structure_is_from": "the Materials Project"}, {"formula": "ScMg7", "space_group": "I4/mmm", "share_of_atoms": 0.345, "formation_energy_eV_per_atom": -0.017, "structure_is_from": "Alexandria"}], "energy_above_that_mixture_meV_per_atom": 69}, "structure": {"cell": {"a": 13.918}, "sites": [["Sc", "24e", 0.3174, 0, 0], ["Mg", "4a", 0, 0, 0], ["Mg", "24d", 0, 0.25, 0.25], ["Mg", "32f", 0.1196, 0.1196, 0.1196], ["Mg", "32f", 0.3349, 0.3349, 0.3349]], "relaxed_in": "r²SCAN", "before_relaxation": {"source": "a calculated one from the Alexandria database", "space_group": "Fm-3m", "cell": {"a": 13.959}, "sites": [["Sc", "24e", 0.3203, 0, 0], ["Mg", "4a", 0, 0, 0], ["Mg", "24d", 0, 0.25, 0.25], ["Mg", "32f", 0.1197, 0.1197, 0.1197], ["Mg", "32f", 0.3361, 0.3361, 0.3361]]}}, "notes_on_the_results": {"notes": ["No lower state came from starting with parallel or opposed spins. The first, coarse run had moments, which died in the relaxation."]}, "run_times": {"relaxation_and_ground_state": ["The learned potential PET-MAD, first guess at the structure, which DFT may not use (29 atoms): 15 s on 4 vCPUs (AMD EPYC).", "r²SCAN single point, 2 runs (29 atoms): 12 s (4×4×4 k-mesh, light settings) and 25 s (16 k-points, spin-polarised) on 4 vCPUs (Intel Xeon).", "r²SCAN single point, 8 runs: from 7 s (29 atoms, 5×5×5 k-mesh) to 46 s (58 atoms, 32 k-points, spin-polarised, light settings) on 16 vCPUs, summing to 3.3 min.", "r²SCAN relaxation, 2 runs (29 atoms, 4×4×4 k-mesh, spin-polarised, 5 steps): 31 to 39 s each on 16 vCPUs (Intel Xeon).", "r²SCAN single point with band energies (29 atoms, 4×4×4 k-mesh, bands at 32 k-points): 23 s on 16 vCPUs (Intel Xeon).", "Together these used 81 vCPU-minutes."]}}